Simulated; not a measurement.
{"material": "amorphous Si₆₃Al₃₇ oxynitride with 27% N", "family": "silicate, aluminate and oxynitride glasses", "design": {"Al": 37, "Mg": 0, "Sr": 0, "La": 0, "Y": 0, "Sc": 0, "Ta": 0, "Ti": 0, "nitrogen": 27}, "nominal_atomic_percent": {"Si": 24.24, "Al": 14.24, "O": 44.91, "N": 16.61}, "method": "A learned potential (a NEP fitted to r²SCAN) cooled 16 melts of about 402 atoms from 3911 K at 7 K/ps in LAMMPS. Anions were kept from pairing in the melts, and any percentage of N in the name is of the anions. The densities and neighbours are the potential's, at 300 K, over the 16 that stayed amorphous. The mean coordination counts the anions around a cation, which lie within 2.4 Å of Al and 2.1 Å of Si, or 0.1 Å more for nitrogen. The neighbours are counted in the same way. The rest are means over small cells, which the potential quenched faster. r²SCAN in the DFT code relaxed the atoms without spin, in a cell whose volume the potential had set, and HSE06 was run on the result. A gap lies between a cell's highest filled and lowest empty levels at Γ, so tail and defect states count. The formation energy is from the elements' crystals and O₂ and N₂ molecules, with no correction. The quench is many orders of magnitude faster than any real melt's, and the glass has no hydrogen or pores, so a deposited film may be denser or lighter. This composition may crystallise, unmix or lose nitrogen when it is really melted.", "check_against_measurements": {"summary": "This method's density was compared with 56 measurements on bulk silicate, aluminate and oxynitride glasses, of which 23 were new after the potential's last refit. It was 4% low on average and 11% low at worst, in the only glass with Ta, and a change between two glasses was off by 3.7% (root mean square). Only one glass had Ti, and every one with nitrogen also had Mg, Sr, Sc, Y or La. The number density is the same quantity over the known mean mass, so it has the same errors. No deposited film was compared, and nor was any gap, formation energy or coordination number.", "properties": {"density": {"bar": "met", "least_change_taken_as_resolved": "8%"}, "number density": {"bar": "met", "least_change_taken_as_resolved": "8%"}}}, "density_g_per_cm3": {"mean": 2.672, "standard_error": 0.011}, "atoms_per_nm3": {"mean": 79.802, "standard_error": 0.34}, "mean_coordination": {"mean": 4.091, "standard_error": 0.008}, "formation_energy_ev_per_atom": {"mean": -2.404, "standard_error": 0.005}, "r2scan_gap_ev": {"mean": 3.779, "standard_error": 0.093}, "hse06_gap_ev": {"mean": 4.727, "standard_error": 0.101}, "each_glass_density_g_per_cm3": [2.628, 2.675, 2.657, 2.694, 2.597, 2.73, 2.637, 2.612, 2.779, 2.699, 2.638, 2.685, 2.685, 2.653, 2.696, 2.68], "neighbours": {"Al": {"O": {"number": 3.153, "distance_angstrom": 1.825}, "N": {"number": 1.085, "distance_angstrom": 1.896}}, "Si": {"O": {"number": 2.504, "distance_angstrom": 1.645}, "N": {"number": 1.501, "distance_angstrom": 1.727}}}, "small_cells": {"asked": 6, "relaxed": 6, "with_hse06": 6, "whose_relaxation_ended_early": 0, "with_crystalline_order": 0}, "run_times": ["a learned potential's quench at 7 K/ps in LAMMPS, 4 melts to a run, 4 runs (400 to 403 atoms): 4,455 to 4,925 s each on 4 vCPUs (AMD EPYC).", "a learned potential's quench of 6 small cells in LAMMPS (78 atoms): 230 s on 4 vCPUs (AMD EPYC).", "r²SCAN relaxation, 6 runs (78 atoms): 15 to 64 s each on 16 vCPUs (Intel Xeon).", "r²SCAN single point, 6 runs (78 atoms): 6 to 14 s each on 16 vCPUs (AMD EPYC, Intel Xeon).", "HSE06 single point, 6 runs (78 atoms): 10 to 46 s each on 16 vCPUs (AMD EPYC, Intel Xeon)."]}